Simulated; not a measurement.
{"formula": "TiW2Se2S4", "space_group": "P3m1", "property": "band gap", "method": {"name": "HSE06, without phonons or spin–orbit coupling, but for the values that name the coupling", "program": "dft", "known_error": "In our tests on 27 semiconductors to which it gave under 1 eV, HSE06 missed the measured gap by 0.2 eV on average."}, "notes": ["The change that spin–orbit coupling makes to the gap is from HSE06 made self-consistent with it."], "caution": "The crystal's structure or ground state is in some doubt; see the notes after the results.", "structure": {"cell": {"a": 3.255, "c": 19.455}, "sites": [["Ti", "1a", 0, 0, 0], ["W", "1a", 0, 0, 0.3545], ["W", "1b", "1/3", "2/3", 0.6717], ["Se", "1b", "1/3", "2/3", 0.0853], ["Se", "1b", "1/3", "2/3", 0.9146], ["S", "1a", 0, 0, 0.5929], ["S", "1a", 0, 0, 0.7506], ["S", "1b", "1/3", "2/3", 0.2756], ["S", "1b", "1/3", "2/3", 0.4334]], "relaxed_in": "r²SCAN+rVV10", "starting_structure": "a calculated one from the Alexandria database"}, "values": {"band_gap_eV": 0.18, "gap_type": "indirect", "valence_top_at": "Γ", "conduction_bottom_at": "M", "least_direct_gap_eV": 0.9, "least_direct_gap_at": "M", "band_gap_with_spin_orbit_eV": 0.17, "least_direct_gap_with_spin_orbit_eV": 0.9}, "ground_state": {"method": "r²SCAN+rVV10", "program": "dft", "energy_above_hull_meV_per_atom": 108, "band_gap_eV": 0.0, "band_gap_with_spin_orbit_eV": 0.0, "magnetic_order": "none"}, "notes_on_the_results": {"notes": ["The remaining notes are on the crystal's structure and ground state.", "The ground state's bands, in r²SCAN+rVV10, touch or overlap only slightly, and that functional can close a real gap."]}, "run_times": {"this_property": ["HSE06 single point with band energies, 2 runs (9 atoms, 144 k-points): 97 s (bands at 6 k-points) and 1.9 min (bands at 5 k-points) on 16 vCPUs (Intel Xeon).", "HSE06 single point (9 atoms, 144 k-points): 41 s on 16 vCPUs (Intel Xeon).", "HSE06+SOC single point with band energies, 2 runs (9 atoms, 144 k-points): 4.6 min (bands at 1 k-point) and 6.7 min (bands at 5 k-points) on 32 vCPUs (AMD EPYC).", "Together these used 7.1 vCPU-hours."]}}